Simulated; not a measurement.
{"formula": "Li2AgZnF6", "space_group": "P1", "property": "altermagnetism and spin splitting", "method": {"name": "r²SCAN", "program": "dft", "known_error": "Its classing of a given order agreed with a second analysis for all 137 antiferromagnets in our tests, so it is as sure as the calculated order and structure."}, "notes": ["The remaining notes are on the crystal's structure and ground state.", "r²SCAN can choose the wrong magnetic order, or give one to a crystal that really has none."], "caution": "The crystal's structure or ground state is in some doubt; see the notes after the results.", "values": {"is_altermagnet": false, "largest_spin_moment_within_a_sphere_μB": 0.57}, "structure": {"cell": {"a": 5.118, "b": 5.273, "c": 5.453, "alpha": 64.54, "beta": 89.72, "gamma": 61.42}, "sites": [["Li", "1a", 0, 0, 0], ["Li", "1a", 0.4756, 0.9792, 0.5128], ["Ag", "1a", 0.761, 0.4316, 0.3694], ["Zn", "1a", 0.2668, 0.4309, 0.8802], ["F", "1a", 0.0355, 0.5882, 0.1463], ["F", "1a", 0.214, 0.8729, 0.7207], ["F", "1a", 0.3132, 0.003, 0.1684], ["F", "1a", 0.5273, 0.2426, 0.6499], ["F", "1a", 0.6791, 0.2268, 0.1459], ["F", "1a", 0.8632, 0.5628, 0.66]], "relaxed_in": "r²SCAN", "starting_structure": "a calculated one from the Alexandria database"}, "ground_state": {"method": "r²SCAN", "program": "dft", "energy_above_hull_meV_per_atom": 40, "magnetic_order": "antiferromagnetic"}, "notes_on_the_results": {"notes": ["In the calculated order, spins are parallel out to 5.12 Å, and opposed in all of the Ag–Ag pairs at 5.27 Å and in all at 5.31 Å. The real crystal's pattern can be another.", "It isn't an altermagnet, since a translation takes one spin's atoms to the other's, which makes the two spins' bands the same at every k-point. None of the orders that were searched is one.", "The remaining notes are on the crystal's structure and ground state.", "Without a U, the gap in r²SCAN of a compound with moments on an open d shell can be several times too narrow."]}}